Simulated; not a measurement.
{"formula": "C3H7N5O6", "space_group": "P-1", "property": "relaxed structure and formation energy", "method": {"name": "r²SCAN+rVV10", "program": "dft", "known_error": "On molecular and organic crystals with hydrogen in our tests, none with a Hubbard U, it put 14 formation energies 0.1 eV per atom below their measured enthalpies, and made volumes 5% too small, on average. Its competing phases and elements may have used any of our builds. Put on one zero, their energies agreed within 0.13 meV per atom in nine of ten, but about one magnetic run in fifty ended in another state."}, "notes": ["The hull is built from a list of measured and predicted phases of these elements, in the same method. Most of those were relaxed by a learned potential and then loosely by DFT, which in a few left the potential's cell as it was.", "The formation energy leaves out zero-point energy, which matters with so much hydrogen, and in our tests those of compounds rich in N–H bonds lay 0.06 to 0.19 eV per atom below their measured enthalpies.", "The cohesive energy is relative to free atoms, and not to free molecules.", "An organic compound can lie far above the hull and still keep, since its bonds change only over high barriers.", "The groups are judged by their atoms' distances, and leave out bonds to metals.", "A label such as C1 counts that element's sites, in the structure's order.", "The formation energy is relative to graphite, H₂ molecules, O₂ molecules and N₂ molecules.", "Our list of phases has no other structure of this formula, so none was compared.", "In a crystal of molecules, the gap in r²SCAN+rVV10 was typically 35 to 45% narrower than by G₀W₀ in our tests."], "structure": {"cell": {"a": 4.919, "b": 6.674, "c": 11.975, "alpha": 99.41, "beta": 99.29, "gamma": 98.56}, "sites": [["C", "2i", 0.0272, 0.1517, 0.1291], ["C", "2i", 0.0928, 0.9957, 0.1989], ["C", "2i", 0.3296, 0.8433, 0.319], ["H", "2i", -0.0132, 0.5908, 0.2905], ["H", "2i", 0.2738, 0.7911, 0.9825], ["H", "2i", 0.2924, 0.102, 0.5768], ["H", "2i", 0.3059, 0.532, 0.0775], ["H", "2i", 0.4299, 0.2877, 0.8932], ["H", "2i", 0.5097, 0.1371, 0.2881], ["H", "2i", 0.4917, 0.6649, 0.4237], ["O", "2i", 0.067, 0.8407, 0.5546], ["O", "2i", 0.1917, 0.6547, 0.6806], ["O", "2i", 0.2021, 0.305, 0.1339], ["O", "2i", 0.2174, 0.4293, 0.4316], ["O", "2i", 0.2244, 0.8983, 0.9327], ["O", "2i", 0.3737, 0.672, 0.0686], ["N", "2i", 0.0124, 0.6887, 0.6001], ["N", "2i", 0.0742, 0.1754, 0.8011], ["N", "2i", 0.0729, 0.731, 0.2742], ["N", "2i", 0.3425, 0.0152, 0.2723], ["N", "2i", 0.4713, 0.2057, 0.6091]], "relaxed_in": "r²SCAN+rVV10", "before_relaxation": {"source": "a measured one from the Crystallography Open Database", "space_group": "P-1", "cell": {"a": 4.993, "b": 6.745, "c": 12.446, "alpha": 97.57, "beta": 100.52, "gamma": 98.93}, "sites": [["C", "2i", 0.0296, 0.1523, 0.1299], ["C", "2i", 0.0952, 0.9958, 0.2004], ["C", "2i", 0.3308, 0.8458, 0.3203], ["H", "2i", 0.0176, 0.6178, 0.2937], ["H", "2i", 0.2505, 0.8112, 0.9689], ["H", "2i", 0.3171, 0.1189, 0.5838], ["H", "2i", 0.319, 0.554, 0.0762], ["H", "2i", 0.456, 0.291, 0.8957], ["H", "2i", 0.4806, 0.1154, 0.2854], ["H", "2i", 0.4999, 0.685, 0.4172], ["O", "2i", 0.0623, 0.8429, 0.5581], ["O", "2i", 0.1877, 0.656, 0.6814], ["O", "2i", 0.2001, 0.3043, 0.1349], ["O", "2i", 0.2143, 0.4303, 0.4314], ["O", "2i", 0.2192, 0.9002, 0.9319], ["O", "2i", 0.3752, 0.6744, 0.0679], ["N", "2i", 0.0104, 0.6895, 0.6017], ["N", "2i", 0.0716, 0.173, 0.7996], ["N", "2i", 0.0781, 0.7334, 0.2765], ["N", "2i", 0.3435, 0.0152, 0.2727], ["N", "2i", 0.4728, 0.2015, 0.607]]}}, "values": {"formation_energy_eV_per_atom": -0.546, "energy_above_hull_meV_per_atom": 285, "cohesive_energy_eV_per_atom": 4.38, "band_gap_eV": 3.43, "gap_is_direct": false, "least_direct_gap_eV": 3.47, "density_g_per_cm3": 1.84, "volume_Å3_per_atom": 8.96, "magnetic_order": "none", "covalent_groups_of_non_metals_per_formula_unit": {"C3H5N4O2": 1, "H2O": 1, "NO3": 1}, "dimensions_of_bonding": 0, "is_polar": false, "nearest_neighbours_Å": {"H–O": 0.97, "H–N": 1.01, "C–O": 1.22, "O–N": 1.24, "C–N": 1.3}, "neighbours": {"C1": "2 O at 1.22 and 1.30 Å (128° apart) and 1 C at 1.48 Å", "C2": "2 N at 1.30 and 1.37 Å and 1 C at 1.48 Å", "C3": "3 N (1 at 1.31 and 2 at 1.35 Å)", "H1, H3, H6 and H7": "1 N at 1.01 to 1.04 Å, facing 1 O at 1.81 to 1.94 Å (N–H···O 146 to 178°)", "H2": "1 O at 1.04 Å, facing 1 O at 1.47 Å (O–H···O 169°)", "H4": "1 O at 0.97 Å, facing 1 O at 1.80 Å (O–H···O 165°)", "H5": "1 O at 0.98 Å, facing 1 N at 1.89 Å (O–H···N 170°)", "O1, O2 and O4": "1 N at 1.24 to 1.27 Å", "O3": "1 C at 1.22 Å", "O5": "1 H at 1.04 Å and 1 C at 1.30 Å", "O6": "2 H at 0.97 and 0.98 Å (109° apart)", "N1": "3 O (2 at 1.24 and 1 at 1.27 Å)", "N2": "1 C at 1.30 Å and 1 N at 1.35 Å (C–N–N 105°)", "N3": "1 H at 1.03 Å, 1 C at 1.35 Å and 1 N at 1.35 Å (C–N–N 111°)", "N4": "1 H at 1.04 Å and 2 C at 1.35 and 1.37 Å (C–N–C 107°)", "N5": "2 H at 1.01 Å (120° apart) and 1 C at 1.31 Å"}, "lowest_mixture_of_other_formulas": [{"formula": "NH4HCO3", "space_group": "Pccn", "share_of_atoms": 0.556, "formation_energy_eV_per_atom": -0.965, "structure_is_from": "the Materials Project"}, {"formula": "C3H3O3N3", "space_group": "C2/c", "share_of_atoms": 0.222, "formation_energy_eV_per_atom": -0.711, "structure_is_from": "the Materials Project"}, {"formula": "N2", "space_group": "P4_2/mnm", "share_of_atoms": 0.127, "formation_energy_eV_per_atom": -0.047, "structure_is_from": "the Materials Project"}, {"formula": "CO2", "space_group": "Pa-3", "share_of_atoms": 0.095, "formation_energy_eV_per_atom": -1.384, "structure_is_from": "the Materials Project"}], "energy_above_that_mixture_meV_per_atom": 285}, "measured": ["Measured at 150 K: a = 4.993 Å, b = 6.745 Å, c = 12.446 Å, α = 97.57°, β = 100.52° and γ = 98.93° (Berrah et al., Acta Crystallographica E, 2012; COD 2234363). The relaxed volume is 6.2% smaller. In the measured cell, the relaxed fractional coordinates put every atom but H within 0.06 Å of its measured place, and every H within 0.26 Å. A measured place of H is often rough, above all where it was found with X-rays, which hardly see H and put it too near the atom that it is bonded to.", "Measured: volume 9.56 Å³/atom (150 K, diffraction)."], "notes_on_the_results": {"notes": ["DFT reaches this structure both by itself and after a learned potential has taken the relaxation's first steps. No distortion of lower symmetry was looked for, except any that an order of spins or orbitals brings, so the crystal may be unstable against one.", "Its volume ends 6% smaller than in the measured structure from which it began. The calculation leaves out thermal and zero-point expansion.", "The strongest bonds, judged by their lengths, form separate C₃H₅O₂N₄, NO₃ and H₂O groups, and the shortest contact between those is H–O at 1.47 Å. Between atoms other than H it is O–O at 2.49 Å.", "The relaxed crystal is itself among the listed phases, and the Materials Project or the COD lists a sample in its space group.", "No moments survive from a start with parallel spins.", "The band gap is indirect, from the zone-boundary point k = (0.5, 0, 0) to the zone-boundary point k = (0.5, 0, −0.5). At their nearest, the two edges' k-points lie 0.27 Å⁻¹ apart. The least direct gap lies at a point near k = (0.5, 0, −0.28). Here k is in the reciprocal axes of the conventional cell."]}, "run_times": {"relaxation_and_ground_state": ["The learned potential PET-MAD, first guess at the structure, which DFT may not use (42 atoms): 26 s on 4 vCPUs (AMD EPYC).", "r²SCAN+rVV10 single point, 2 runs (42 atoms, 30 k-points, spin-polarised): 11 s each on 16 vCPUs (AMD EPYC).", "r²SCAN+rVV10 relaxation, 5 runs (42 atoms): from 10 s (30 k-points, 2 steps) to 24 s (30 k-points, 12 steps) on 16 vCPUs (AMD EPYC), summing to 83 s.", "r²SCAN+rVV10 single point with band energies, 2 runs (42 atoms, 30 k-points): 11 s (bands at 30 k-points) and 23 s (bands at 123 k-points) on 16 vCPUs (AMD EPYC).", "Together these used 39 vCPU-minutes."]}}